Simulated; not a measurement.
{"formula": "Sc6NiCu", "space_group": "I4/mmm", "property": "magnetic ground state among collinear orders", "method": {"name": "r²SCAN", "program": "dft", "known_error": "On metals with no moment on V to Ni or in an f shell in our tests, it told rightly whether a magnet has a net moment or is an antiferromagnet in 4 of 7, gave moments to 7 of 18 that have no magnetic order, and made weak magnets' moments several times too large. Its competing phases and elements may have used any of our builds. Put on one zero, their energies agreed within 0.13 meV per atom in nine of ten, but about one magnetic run in fifty ended in another state."}, "notes": ["The moments are spins alone, and a site's is that within a sphere whose radius is about 0.4 of its atom's shortest bond.", "A label such as Sc1 counts that element's sites, in the structure's order.", "r²SCAN can give a metal moments that are too large, or that the real one lacks, and can choose the wrong order."], "caution": "Some of these results are doubtful; see the notes after them.", "structure": {"cell": {"a": 4.565, "c": 15.983}, "sites": [["Sc", "4e", 0, 0, 0.2498], ["Sc", "8g", 0, 0.5, 0.0971], ["Ni", "2a", 0, 0, 0], ["Cu", "2b", 0, 0, 0.5]], "relaxed_in": "r²SCAN", "starting_structure": "a calculated one from the Alexandria database"}, "values": {"magnetic_order": "antiferromagnetic", "kind_of_order_is_decided_in_this_method": false, "net_moment_μB_per_formula_unit": 0.0, "site_moments_μB": {"Sc1": [0.63, -0.63], "Sc2": [0.18, -0.18]}, "list_of_orders": [{"order": "the ground state's order", "energy_meV_per_magnetic_atom": -1.6}, {"order": "parallel spins (0.2 μB on Ni)", "energy_meV_per_magnetic_atom": 0}, {"order": "spins opposed in 1/4 of the Sc1–Sc1 pairs at 3.25 Å, half at 4.59 Å and half of the Ni–Ni pairs at 4.59 Å (0.2 μB on Ni)", "energy_meV_per_magnetic_atom": 5.9}]}, "ground_state": {"method": "r²SCAN", "program": "dft", "energy_above_hull_meV_per_atom": 68}, "notes_on_the_results": {"notes": ["By their coarse meshes of k-points, the list's energies can be several meV off.", "The magnetic order is undecided, since the lowest states are too close to rank with confidence. One of them has a net moment of 3.8 μB per formula unit, and the values are for another. Spins are parallel out to 7.22 Å, and opposed in all of the Sc1–Sc1 pairs at 7.99 Å and in all at 8.62 Å. That leaves out the Sc atoms with smaller moments. The spins form alternating (001) layers, 8.0 Å apart.", "This is the lowest state found from ten collinear starts. The list's distances and energies, per magnetic atom, are from rougher runs with fewer k-points, on the structure relaxed from parallel spins. With the two compared states relaxed and with the full k-points, this state lies 0.7 meV per magnetic atom below parallel spins. The list leaves out further states, from +29 up. The atoms that count as magnetic here are 1/3 of the Sc."]}}